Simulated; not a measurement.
{"step": "Ir(Me-amd)* → Ir* + Me-amd*", "abbreviations": {"Me-amd": "N,N'-dimethylacetamidinate, C4H9N2"}, "face": "IrAl(110)", "about": "Part of a network of reactions for the thermal atomic layer deposition of IrAl on itself. The slab was cut from the crystal at rev-vdW-DF2's lattice (a = 3.006 Å), and is 6.5 Å thick, with its lowest 50% of atoms held and Al and Ir outermost. In rev-vdW-DF2 it had the lowest surface energy, by only 1 to 3%, of 8 endings of 5 low-index faces that aren't polar, each in its smallest cell, at chemical potentials midway between those of the film's equilibria with its two neighbouring solids. In rev-vdW-DF2's tests of this slab with Cl, CO and an adatom, a finer k-mesh than the energies' moved an energy of adsorption by up to 0.04 eV (2.2%), a wider cell (where the site was the same) by 0.02 eV (1.0%), and more held layers by 0.08 eV (4.1%), where the percentages are of those energies' mean size.", "method": "Plane-wave PAW DFT in our DFT code. rev-vdW-DF2 made the structures and vibrations, from starts that learned potentials proposed, and r²SCAN+rVV10, optB88-vdW and RPBE are single points on those structures. optB88-vdW is close kin to rev-vdW-DF2, so their agreement shows little, and RPBE has no dispersion, so it binds large fragments too weakly. A star marks what is adsorbed. Each fragment is alone in its cell on a clean face, where a film that grows is crowded and rough. Energies are electronic, with no zero-point energy unless they say so. The slab is Al32Ir32, with its lowest 32 atoms held, in a cell of 1.02 nm² by 25 Å, with a dipole correction. Its k-mesh is 2×2 shifted for structures and 3×3 for energies, which are extrapolated from a Gaussian smearing of 0.2 eV. Each energy had a search for lower electronic states. rev-vdW-DF2's also tested for a magnet, and the other methods have spin only where it found one. Wavenumbers are with the slab held still, so by the reduced mass the stretch of a bond to one of its atoms is too low, by up to about half where that atom is much the lighter. Reactants and products are each at their lowest found, and apart, from runs that aren't among those timed here. Atoms count as bonded within 1.22 times the sum of their covalent radii plus 0.1 Å, and hollows of different stacking aren't told apart.", "search": "The learned potential PET-MAD began 32 scans, and refined the lowest, which it also tried at 24 other places. Another learned potential climbed from 32 copies of the lowest tops. DFT tried 4 of the lowest paths, and a lower one may exist. Moves between sites and conformers are taken to be faster than the step. One calculator jumped between all these structures, which is the likely cause of any warning on its trajectory's energy.", "known_errors": ["Against 15 barriers of small molecules on Ru, Rh, Ir and NiAl, derived from measurements (three are those of functionals that match molecular beams, one of them RPBE), the mean absolute error was 0.41 eV (46% of the mean size) in rev-vdW-DF2, 0.50 (55%) in r²SCAN+rVV10, 0.35 (39%) in optB88-vdW and 0.16 (18%) in RPBE. On average rev-vdW-DF2 put the 7 from the gas 0.56 eV (77%) too low, the 5 splittings on the surface 0.29 eV (31%) too low and the 3 recombinations 0.28 eV (22%) too high. In rev-vdW-DF2, 29 differences between them of over 0.2 eV (0.87 on average) were 58% off, and 86% had the right sign. So rev-vdW-DF2 missed our pass mark (0.2 eV and 25%, with differences under 50% off and 85% right in sign). RPBE met it. Trends between faces are barely tested. No measured case had a halogen, a precursor or a large ligand, or was on Mo or a silicide.", "In all 26 whole reactions that were checked against tabulated enthalpies (of metal halides, carbonyls and RuO₄), all four methods put the way from the gaseous precursor to the film too far uphill, by a mean 1.6 to 1.9 eV a molecule (47% to 57% of the mean size). Their spread doesn't show this error, and how it's shared among the steps is unknown.", "A random 162 steps were searched again on PET-MAD alone, about three times as hard and from another seed. In rev-vdW-DF2 its top was over 0.1 eV lower (about 14% of a typical barrier) in 24, and that much higher in 11. Only 10 of the lower ones were converged saddles that lead to the products, and those were at most 0.5 eV lower.", "As a test of the program alone, VASP made r²SCAN+rVV10 single points on the same structures for 1099 steps of smaller fragments without spin. Its barriers differed from our DFT code's by a mean 0.004 eV (0.6% of their mean size), and by at most 0.03."], "outcome": "The top is a saddle that was converged on DFT's forces, with a negative curvature along its mode. DFT relaxations from its two sides gave the structures before and after it. Those could stop at 0.05 eV/Å, so either may be a shelf and no true minimum.", "top_above_the_reactants_eV": {"rev-vdW-DF2": 0.42, "r²SCAN+rVV10": 0.36, "optB88-vdW": 0.45, "RPBE": 1.04, "range": "0.68 eV, 120% of their mean size (0.09 eV without RPBE)"}, "reaction_energy_eV": {"rev-vdW-DF2": 0.13, "r²SCAN+rVV10": 0.09, "optB88-vdW": 0.16, "RPBE": 0.58, "range": "0.49 eV, 204% of their mean size (0.07 eV without RPBE)", "signs": "agree"}, "rates": {"about": "By transition-state theory, at kT/h over the highest in free energy of the top and the two sides, with no tunnelling, diffusion or count of equivalent paths. Where two fragments meet, a constant is per site, and is to be multiplied by both coverages. The adsorbate's atoms vibrate harmonically on a rigid slab, with imaginary modes and those under 50 cm⁻¹ raised to that, which understates the entropy of what is loosely bound.", "°C": [200, 300, 400], "forward": {"rev-vdW-DF2_zero_point_change_to_the_top_eV": 0.02, "rev-vdW-DF2_prefactor_over_the_top_at_300_°C_per_s": "9.5e+10", "log10_rate_constant_per_s": {"rev-vdW-DF2": [6.3, 7.1, 7.7], "r²SCAN+rVV10": [6.9, 7.6, 8.1], "optB88-vdW": [6.0, 6.8, 7.4], "RPBE": [-0.3, 1.7, 3.0], "range": [7.2, 5.9, 5.1], "range_without_RPBE": [0.9, 0.8, 0.7]}}, "backward": {"rev-vdW-DF2_zero_point_change_to_the_top_eV": -0.03, "rev-vdW-DF2_prefactor_over_the_top_at_300_°C_per_s": "3.7e+12", "log10_rate_constant_per_s": {"rev-vdW-DF2": [9.8, 10.3, 10.6], "r²SCAN+rVV10": [10.0, 10.5, 10.8], "optB88-vdW": [9.8, 10.3, 10.7], "RPBE": [8.0, 8.8, 9.4], "range": [2.0, 1.7, 1.4], "range_without_RPBE": [0.2, 0.2, 0.2]}}}, "in_rev-vdW-DF2": {"apart": {"Ir(Me-amd)*": "Ir to 2 Al and 2 Ir", "Ir*": "Ir to 2 Al and 2 Ir", "Me-amd*": "N to 1 Ir (×2)"}, "along_the_path": {"before": {"eV_against_the_top_on_the_structures_mesh": -0.27, "parting_Ir1–N12_Å": 2.17, "bonded": "Ir to 2 Al and 2 Ir; N to 1 Ir (×2)"}, "top": {"eV_against_the_top_on_the_structures_mesh": 0.0, "parting_Ir1–N12_Å": 2.91, "bonded": "Ir to 2 Al and 2 Ir; N to 1 Ir (×2)"}, "after": {"eV_against_the_top_on_the_structures_mesh": -0.19, "parting_Ir1–N12_Å": 3.51, "bonded": "Ir to 2 Al and 2 Ir; N to 1 Ir; N to 1 Al and 1 Ir"}}, "at_the_top": {"bonds_to_the_slab_Å": {"Ir1–Al(s)": [2.34, 2.34], "Ir1–Ir(s)": [2.59, 2.72], "N6–Ir(s)": [2.11], "N12–Ir(s)": [2.16]}, "own_bonds_Å": {"C2–N6": 1.47, "N6–C7": 1.33, "C7–C8": 1.52, "C7–N12": 1.36, "N12–C13": 1.47}, "bader_charge_e": -1.5, "bader_charges_e": {"Ir1": -1.11, "C2": 0.31, "N6": -1.08, "C7": 0.98, "C8": 0.02, "N12": -1.08, "C13": 0.33}, "work_function_eV": {"clean": 5.22, "with_it": 3.89}, "d_band_centre_of_the_bonded_atoms_when_clean_eV": -1.69, "largest_move_of_a_slab_atom_Å": 0.27, "wavenumbers_cm-1": "83i 42 79 91 114 121 124 150 170 185 208 255 269 288 399 472 517 536 620 805 966 998 1020 1070 1081 1095 1127 1133 1330 1352 1373 1400 1410 1419 1425 1429 1450 1467 1486 2883 2899 2943 2948 2960 2990 2996 3030 3061", "structure_Å": "Ir1 0.00 0.00 1.48; C2 -0.67 -4.41 2.78; H3 -0.98 -5.28 2.20; H4 -0.20 -4.77 3.71; H5 -1.58 -3.83 3.03; N6 0.26 -3.61 1.98; C7 1.06 -2.76 2.61; C8 0.91 -2.58 4.10; H9 -0.14 -2.68 4.40; H10 1.26 -1.59 4.42; H11 1.50 -3.33 4.66; N12 2.02 -2.04 1.96; C13 3.03 -1.37 2.79; H14 3.96 -1.27 2.21; H15 2.73 -0.35 3.06; H16 3.27 -1.95 3.69; Al(s) 1.17 1.32 -0.06; Al(s) -0.92 -1.47 -0.10; Ir(s) 1.77 -1.36 -0.08; Ir(s) -1.62 1.15 -0.18; Ir(s) 0.16 -3.80 -0.12"}}, "run_times": ["a search for a fragment's poses with the learned potential PET-MAD (80 atoms): 795 s on 16 vCPUs (Intel Xeon).", "a search for a step's saddles with the learned potential PET-MAD (80 atoms): 1,481 s on 16 vCPUs (AMD EPYC).", "rev-vdW-DF2 search for a saddle and its ends in our DFT code, with the learned potential PET-MAD choosing the steps, 2 runs (80 atoms): 580 to 742 s each on 16 vCPUs (AMD EPYC).", "rev-vdW-DF2 relaxation of a slab in our DFT code (64 atoms): 18 s on 16 vCPUs (AMD EPYC).", "rev-vdW-DF2 single point on a slab in our DFT code, with a search for lower electronic states, 3 runs (64 to 80 atoms): 13 to 262 s each on 16 vCPUs (AMD EPYC).", "r²SCAN+rVV10 single point on a slab in our DFT code, with a search for lower electronic states, 2 runs (64 to 80 atoms): 79 to 117 s each on 16 vCPUs (AMD EPYC).", "optB88-vdW single point on a slab in our DFT code, with a search for lower electronic states, 2 runs (64 to 80 atoms): 30 to 34 s each on 16 vCPUs (AMD EPYC).", "RPBE single point on a slab in our DFT code, with a search for lower electronic states, 2 runs (64 to 80 atoms): 19 to 44 s each on 16 vCPUs (AMD EPYC).", "searches for saddles and their ends with a learned potential, and not DFT (80 atoms): 18 s on one shared H100.", "rev-vdW-DF2 force constants of an adsorbate by finite differences in our DFT code, 3 runs (80 atoms): 390 to 623 s each on 16 vCPUs (AMD EPYC, Intel Xeon)."]}